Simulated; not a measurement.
{"material": "amorphous As₄₃Te₃₂Se₂₅", "nominal_atomic_percent": {"As": 43.0, "Se": 25.0, "Te": 32.0}, "how_its_cells_were_made": "A learned potential (a NEP) cooled 6 melts of about 99 atoms (starting temperature 1200 K) at 0.7 K/ps, under 0.3 GPa, and another, PET-MAD, annealed them. VASP, in r²SCAN+rVV10 without spin, then relaxed each glass's atoms and volume at 0 K. The melts were cooled under a load, which was chosen to bring six trial glasses near their measured densities. So fast a quench leaves more disorder than a real glass has, and the composition may really crystallise or unmix.", "cell": "Number 6 of 6. One cell's values scatter about the glass's.", "atoms_in_the_cell": {"As": 42, "Se": 25, "Te": 32}, "structure": {"method": "A learned potential's quench, last relaxed in r²SCAN+rVV10 by our DFT code.", "cubic_cell_side_angstrom": 14.495, "positions_angstrom": {"As": [[2.2, 13.03, 13.38], [5.91, 9.23, 9.36], [0.72, 0.57, 13.32], [5.72, 2.02, 1.02], [4.78, 9.3, 5.74], [10.81, 2.33, 0.69], [11.72, 4.84, 12.47], [7.65, 0.63, 4.03], [1.47, 4.27, 5.87], [10.46, 13.35, 12.68], [2.34, 8.71, 14.1], [10.1, 1.1, 8.26], [8.05, 1.48, 1.7], [2.59, 2.1, 14.0], [13.63, 12.44, 6.49], [13.2, 2.89, 0.4], [8.37, 4.0, 9.83], [4.0, 3.15, 10.83], [0.82, 10.69, 6.96], [0.22, 7.14, 4.21], [3.62, 11.02, 1.72], [13.13, 8.36, 9.91], [4.77, 12.02, 9.14], [7.92, 5.0, 2.0], [6.49, 3.05, 6.85], [13.95, 5.14, 2.94], [2.93, 10.9, 10.43], [2.12, 12.99, 1.39], [10.52, 5.96, 4.91], [13.82, 4.51, 9.16], [0.35, 10.5, 3.02], [11.48, 5.41, 2.7], [0.75, 11.35, 9.39], [14.18, 3.23, 4.49], [13.11, 6.28, 14.0], [0.44, 6.59, 12.23], [12.77, 14.43, 10.49], [1.37, 1.94, 2.98], [10.34, 8.26, 0.74], [10.46, 9.24, 7.13], [4.74, 6.49, 11.4], [10.43, 13.35, 0.65]], "Se": [[12.01, 8.38, 13.49], [10.97, 13.53, 9.16], [8.06, 13.88, 0.53], [13.07, 2.87, 12.5], [0.72, 8.99, 12.31], [13.82, 0.57, 0.81], [7.97, 4.83, 7.56], [10.96, 3.07, 3.01], [12.73, 12.69, 12.14], [9.91, 4.19, 13.98], [10.38, 2.64, 10.1], [0.15, 11.46, 0.86], [10.25, 7.01, 7.99], [3.6, 5.25, 9.66], [8.34, 2.46, 5.42], [14.02, 8.39, 2.25], [2.34, 6.3, 13.7], [6.02, 9.44, 3.71], [4.91, 11.38, 14.22], [1.94, 3.47, 12.13], [6.74, 8.92, 7.09], [1.8, 3.58, 1.29], [12.37, 10.1, 8.43], [6.8, 7.19, 10.32], [12.15, 1.59, 7.0]], "Te": [[4.07, 0.04, 8.7], [0.67, 13.92, 9.45], [5.59, 4.01, 2.75], [2.71, 6.8, 3.34], [8.54, 11.7, 5.33], [0.96, 14.14, 5.6], [4.03, 6.75, 5.71], [12.15, 4.11, 7.15], [4.17, 14.48, 12.33], [5.55, 12.01, 3.21], [11.45, 8.47, 4.79], [10.68, 7.52, 10.44], [5.33, 14.33, 6.17], [5.69, 4.29, 12.53], [4.73, 9.1, 13.02], [14.18, 6.85, 8.01], [6.51, 6.73, 0.58], [6.25, 12.6, 11.25], [12.71, 11.62, 4.16], [7.57, 13.1, 7.47], [2.78, 12.05, 5.77], [10.21, 10.78, 1.64], [8.49, 7.81, 13.46], [8.08, 6.5, 4.13], [9.25, 11.02, 12.71], [3.21, 2.51, 4.84], [3.22, 8.68, 9.05], [8.39, 10.93, 10.05], [4.33, 0.34, 2.44], [6.76, 1.98, 9.31], [9.92, 13.82, 4.25], [1.26, 3.04, 8.17]]}}, "density": {"method": "The volume that VASP's r²SCAN+rVV10 gave after the learned potential's quench.", "known_error": "It was about 4% under the measured density in 32 chalcogenide glasses and films.", "g_per_cm3": 5.02}, "thermal_conductivity": {"method": "Calculated by the harmonic theory of Allen and Feldman, in r²SCAN+rVV10 without spin, by our plane-wave PAW DFT code. That relaxed the cell's atoms again at its volume, to 0.003 eV/Å, and found its force constants by perturbation theory, at 300 eV and Γ. They were interpolated to 4×4×4 wavevectors. The long-ranged forces of the Born charges are left out in this cell, where the filled and empty levels at that k-point, which may be a defect's, lie within 0.5 eV, and the levels there are smeared by 0.05 eV. A mode's diffusivity sums its couplings to the others by the heat flux, and we gave that sum's delta function a Gaussian's standard deviation of 0.33 meV, which is four spacings of the lower half of the modes. The modes have Bose–Einstein statistics, and the structure is frozen at every temperature. Anharmonicity, the long free paths of sound waves, any electrons' heat and a film's interfaces are left out.", "known_error": "It usually reads low, and it failed its check on changes. For about 35 chalcogenide glasses and films at room temperature, it gave a median of about 0.75 of the measured value, and 0.6 to 1.15 for eight in ten. Most bulk selenides read about 0.7, as did Ge₂Sb₂Te₅, the best-measured film, while one laboratory's films and two Te-rich glasses mostly read high. It followed the changes among bulk Ge–Ga–Se glasses, but among like tellurides it did worse than assuming none. Other temperatures are unchecked, and many such glasses soften or crystallise below 600 K.", "cautions": ["Some of these results are doubtful; see the notes after them."], "at_300_k_w_per_m_k": 0.139, "along_x_y_and_z_at_300_k_w_per_m_k": [0.137, 0.148, 0.133], "by_temperature_w_per_m_k": {"100 K": 0.13, "150 K": 0.135, "200 K": 0.138, "250 K": 0.139, "300 K": 0.139, "400 K": 0.14, "500 K": 0.14, "600 K": 0.14}, "notes_on_the_results": {"cautions": ["In this cell, some interpolated modes away from Γ are imaginary, and are left out."]}}, "run_times": ["r²SCAN+rVV10 relaxation, perturbation theory and Allen–Feldman sums in our DFT code (99 atoms): 1,155 s on 16 vCPUs (AMD EPYC)."]}